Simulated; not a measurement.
{"formula": "YbOCl", "space_group": "R-3m", "property": "core-level shift in X-ray photoemission", "of": {"line": "Cl 2p", "reference": "BiOCl, in space group 129"}, "method": {"name": "r²SCAN without spin–orbit coupling, with a core electron taken out of one atom in a supercell of 96 atoms, and the valence electrons relaxed (ΔSCF). Our own script subtracts the reference crystal's result", "program": "VASP 6.6.1, with our DFT code and pydefect 0.10.1 for a charged supercell's images", "known_error": "Our only tests on halogens were five lines of Cl, Br and I in semiconductors without moments, whose shifts lay from 0.3 eV below rough measured ones to 1.7 above them."}, "notes": ["The spins were started in the crystal's ferromagnetic order. The reference, BiOCl, is calculated with no moments allowed, so any shift includes what the moments themselves do.", "The hole leaves the supercell charged. The screening part includes a correction of +0.45 eV for its periodic images, with the electrons' permittivity of 3.5 to 4.0 that our DFT code gives in PBEsol+U.", "Counted from the valence band's top, as the known error's measurements of such crystals are too, a shift tells as much of that top as of the atom's charge. Counted from the Fermi level, as most spectra are, the line would lie higher by up to that top's real distance from the conduction band. The top is r²SCAN's, whose error differs between kinds of state, so a small shift between two crystals with unlike tops may be the functional's.", "The reference is counted from its valence band's top, so the shift is higher than it would be from its Fermi level, by up to its gap. The reference's hole is corrected for its periodic images, and that is subtracted with it.", "A positive shift is a higher binding energy than the reference's. The initial-state part is from the level's depth in the ground state, and the screening part is positive where the hole is screened less well than in the reference. Satellites, vibrations and surfaces are left out.", "The level's depth is from the crystal's own cell, and the screening part from two runs of the supercell with the same settings, with the hole and without. There the hole's atom is a species of its own, and the others may have softer PAW files.", "The reference was calculated at its measured structure.", "The remaining notes are on the crystal's structure and ground state.", "r²SCAN binds trivalent Yb too weakly, by about 0.6 eV for each Yb atom beyond its usual error, and divalent YbCl₂ by 0.4, in our tests against measurement. It also puts Yb's filled 4f levels too high, which narrows the gap of a compound of divalent Yb or closes it.", "Beside the open 4f shell of trivalent Ce, Eu or Yb, the gap in r²SCAN+rVV10 usually opens at the 4f levels, and was 4 to 8 times too narrow in our tests on five oxides.", "r²SCAN+rVV10 can choose the wrong magnetic order, or give one to a crystal that really has none."], "caution": "Some of these results are doubtful; see the notes after them.", "values": {"binding_energy_shift_eV": null, "counted_from": "the valence band's top", "reference_counted_from": "the valence band's top"}, "structure": {"cell": {"a": 3.71, "c": 27.546}, "sites": [["Yb", "6c", 0, 0, 0.1157], ["O", "6c", 0, 0, 0.1968], ["Cl", "6c", 0, 0, 0.3872]], "relaxed_in": "r²SCAN+rVV10", "starting_structure": "a calculated one from the Materials Project"}, "ground_state": {"method": "r²SCAN+rVV10", "program": "our DFT code", "energy_above_hull_meV_per_atom": 0, "magnetic_order": "ferromagnetic", "kind_of_order_is_decided_in_this_method": false}, "notes_on_the_results": {"notes": ["Without any hole, VASP's electrons ended with other moments or a much narrower gap, and so not in the crystal's own state. These numbers are that other state's, and aren't counted as this crystal's values.", "The binding energy is that of Cl 2p3/2, on a scale that puts BiOCl at 195.5 eV, which we worked out from the spectra of Bhachu et al., 2016. That value is good only to about half an eV.", "These are the figures that aren't counted. Cl: 195.13 eV, which is 0.37 lower than in BiOCl: +0.39 from the level's depth in the ground state, and −0.76 from the screening of the hole.", "The f states of Yb are treated as ordinary bands, without spin–orbit coupling or a correction for their correlation. If they lie at the valence band's top, the energy, which is counted from there, is less sure than usual. This treatment puts Yb's 4f level too high, which raises the energy wherever that level is the top. For the hole's screening alone, Yb is taken as divalent, with its 4f electrons held in the core.", "The remaining notes are on the crystal's structure and ground state.", "Only estimates put some other structures of this formula higher, so one may still be lower. They rest partly on a stored DFT result in our DFT code's r²SCAN, shifted by a fit to the scale of our DFT code's r²SCAN+rVV10, and partly on a structure that a learned potential relaxed, and DFT didn't.", "The magnetic order is undecided, since the lowest states are too close to rank with confidence.", "The gap depends on the order: in r²SCAN+rVV10 and on the same k-points, another state, with opposed spins and no net moment, has a gap that is 0.08 eV wider."]}, "run_times": {"this_property": ["Our DFT code, PBEsol+U DFPT permittivity and Born charges with their ground state (6 atoms, 432 k-points, 576-point k-mesh for the field's response in a reduced basis, 1,536-point k-mesh for the sum of the electric susceptibility, spin-polarised): 4.2 min on 16 vCPUs (Intel Xeon).", "pydefect, image-charge correction, 2 runs: 2 s each on 4 vCPUs (AMD EPYC).", "Our DFT code, r²SCAN DFPT permittivity and Born charges with their ground state (6 atoms, 72 k-points, further k-points of its own for the field's response): 10 s on 4 vCPUs (AMD EPYC).", "Its runs, timed or not, include those on its reference."]}}